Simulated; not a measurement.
{"formula": "AgPSe", "space_group": "Pnma", "property": "phonon spectrum", "method": {"name": "harmonic phonons by finite displacements in r²SCAN", "program": "Our DFT code for the forces and phonopy 4.13 for the interpolation, with our own scripts for the force constants and sums", "known_error": "In our tests of r²SCAN, 11 of 136 crystals with a measured structure had an imaginary mode, and in 7 crystals whose lowest mode was at 20i to 73i cm⁻¹, VASP's lay within 9 cm⁻¹ of it."}, "notes": ["The force constants are from frozen waves at 8 distinct wavevectors, on a superlattice that is at least 7 Å across.", "The electrons are smeared by 0.15 eV, which weakens any anomaly that comes from the Fermi surface.", "The zone's boundary is listed only where a wave doubles the cell.", "In a metal an imaginary mode can depend on the functional: in our test on a compound without moments, one of about 70i cm⁻¹ in r²SCAN was a real 75 in PBEsol.", "The k-points can move a metal's low modes far: in our tests a denser mesh raised one by half in one metal, and made a large imaginary one real in another.", "The dispersion's lines are in the reciprocal axes of the conventional cell, and run from Γ up to the wave that doubles the primitive cell. A point with * is interpolated, which is least sure for the lowest branches, and can make a real mode imaginary. On a superlattice under 10 Å across, a low mode with * can be off by half or more, as one was in our test of HfVGe. A mode with * that lies below the lowest calculated one may be the interpolation's own error.", "A negative frequency is an imaginary one.", "Wavevectors q are in the reciprocal axes of the conventional cell.", "The remaining notes are on the crystal's structure and ground state.", "r²SCAN puts Cu's and Ag's filled d levels too high, so such a compound's gap is typically 0.6 to 1.1 eV too narrow, and can close."], "caution": "Some of these results are doubtful; see the notes after them.", "structure": {"cell": {"a": 12.416, "b": 3.653, "c": 6.034}, "sites": [["Ag", "4c", 0.1395, 0.25, 0.0974], ["P", "4c", 0.003, 0.25, 0.38], ["Se", "4c", 0.3391, 0.25, 0.274]], "relaxed_in": "r²SCAN", "starting_structure": "a calculated one from the Alexandria database"}, "values": {"has_imaginary_modes": true, "most_imaginary_frequency_cm-1": -55, "most_imaginary_at": "q = (0, 0, 1/2)", "highest_frequency_cm-1": 432, "optical_frequencies_at_gamma_cm-1": [-36, 19, 26, 33, 38, 40, 45, 63, 73, 93, 96, 100, 101, 101, 102, 104, 107, 139, 148, 164, 168, 169, 173, 238, 245, 304, 313, 356, 374, 384, 384, 411, 428], "frequencies_at_zone_boundary_cm-1": {"q = (0, 0, 1/2)": [-55, -55, 24, 24, 40, 40, 47, 47, 55, 55, 61, 61, 97, 97, 98, 98, 102, 102, 108, 108, 153, 153, 155, 155, 170, 170, 242, 242, 311, 311, 357, 357, 375, 375, 431, 431], "q = (1/2, 0, 1/2)": [-55, -55, 24, 24, 39, 39, 51, 51, 54, 54, 61, 61, 98, 98, 98, 98, 102, 102, 107, 107, 154, 154, 154, 154, 170, 170, 242, 242, 310, 310, 357, 357, 374, 374, 431, 431], "q = (1/2, 0, 0)": [-15, -15, 15, 15, 24, 24, 35, 35, 51, 51, 59, 59, 94, 94, 101, 101, 102, 102, 105, 105, 143, 143, 164, 164, 173, 173, 242, 242, 308, 308, 365, 365, 383, 383, 415, 415], "q = (0, 1/2, 1/2)": [7, 7, 24, 24, 59, 59, 69, 69, 78, 78, 82, 82, 117, 117, 123, 123, 140, 140, 147, 147, 172, 172, 173, 173, 241, 241, 245, 245, 325, 325, 327, 327, 383, 383, 383, 383], "q = (0, 1/2, 0)": [11, 11, 20, 20, 61, 61, 65, 65, 76, 76, 85, 85, 122, 122, 129, 129, 140, 140, 145, 145, 168, 168, 169, 169, 235, 235, 239, 239, 327, 327, 335, 335, 387, 387, 388, 388], "q = (1/2, 1/2, 0)": [17, 17, 17, 17, 64, 64, 64, 64, 80, 80, 80, 80, 125, 125, 125, 125, 143, 143, 143, 143, 169, 169, 169, 169, 237, 237, 237, 237, 330, 330, 330, 330, 388, 388, 388, 388], "q = (1/2, 1/2, 1/2)": [20, 20, 20, 20, 65, 65, 65, 65, 81, 81, 81, 81, 119, 119, 119, 119, 143, 143, 143, 143, 172, 172, 172, 172, 242, 242, 242, 242, 325, 325, 325, 325, 383, 383, 383, 383]}, "dispersion_cm-1": {"(ζ, 0, 0)": {"ζ = 0": [-36, 0, 0, 0, 19, 26, 33, 38, 40, 45, 63, 73, 93, 96, 100, 101, 101, 102, 104, 107, 139, 148, 165, 168, 169, 173, 238, 245, 304, 313, 356, 374, 384, 384, 411, 428], "ζ = 1/4*": [-31, 5, 12, 17, 22, 28, 34, 35, 37, 51, 61, 69, 93, 95, 101, 101, 102, 103, 103, 107, 140, 146, 164, 166, 172, 173, 239, 244, 305, 311, 358, 373, 383, 384, 412, 423], "ζ = 1/2": [-15, -15, 15, 15, 24, 24, 35, 35, 51, 51, 59, 59, 94, 94, 101, 101, 102, 102, 105, 105, 143, 143, 164, 164, 173, 173, 242, 242, 308, 308, 365, 365, 383, 383, 415, 415]}, "(0, ζ, 0)": {"ζ = 0": [-36, 0, 0, 0, 19, 26, 33, 38, 40, 45, 63, 73, 93, 96, 100, 101, 101, 102, 104, 107, 139, 148, 165, 168, 169, 173, 238, 245, 304, 313, 356, 374, 384, 384, 411, 428], "ζ = 1/4*": [17, 23, 31, 34, 36, 52, 56, 58, 71, 72, 74, 78, 101, 106, 132, 136, 138, 141, 142, 143, 156, 157, 160, 160, 161, 166, 236, 239, 319, 327, 346, 370, 376, 384, 400, 407], "ζ = 1/2": [11, 11, 20, 20, 61, 61, 65, 65, 76, 76, 85, 85, 122, 122, 129, 129, 140, 140, 145, 145, 168, 168, 169, 169, 235, 235, 239, 239, 327, 327, 335, 335, 387, 387, 388, 388]}, "(0, 0, ζ)": {"ζ = 0": [-36, 0, 0, 0, 19, 26, 33, 38, 40, 45, 63, 73, 93, 96, 100, 101, 101, 102, 104, 107, 139, 148, 165, 168, 169, 173, 238, 245, 304, 313, 356, 374, 384, 384, 411, 428], "ζ = 1/4*": [-51, -36, 17, 19, 24, 37, 41, 49, 50, 57, 67, 70, 72, 84, 95, 97, 101, 106, 115, 120, 144, 149, 163, 164, 166, 172, 239, 245, 306, 313, 354, 373, 378, 379, 420, 429], "ζ = 5/12*": [-56, -52, 23, 24, 37, 39, 46, 51, 56, 57, 59, 61, 88, 96, 97, 98, 101, 104, 111, 113, 151, 151, 155, 159, 168, 171, 241, 244, 309, 312, 354, 364, 374, 376, 429, 432], "ζ = 1/2": [-55, -55, 24, 24, 40, 40, 47, 47, 55, 55, 61, 61, 97, 97, 98, 98, 102, 102, 108, 108, 153, 153, 155, 155, 170, 170, 242, 242, 311, 311, 357, 357, 375, 375, 431, 431]}}, "density_of_states": {"bin_width_cm-1": 25, "percent_of_modes": [6, 8, 12, 8, 9, 12, 12, 1, 1, 6, 0, 0, 4, 4, 4, 6, 3, 1], "percent_imaginary": 1.1}, "mean_frequency_cm-1": null, "zero_point_energy_meV_per_atom": null, "vibrational_entropy_J_per_K_mol_atoms": null, "isochoric_heat_capacity_J_per_K_mol_atoms": null}, "ground_state": {"method": "r²SCAN", "program": "our DFT code", "energy_above_hull_meV_per_atom": 62, "magnetic_order": "none"}, "notes_on_the_results": {"notes": ["The imaginary modes weren't calculated again with more k-points, although too few can make one where the bands are steep.", "There are imaginary modes at 4 of the 8 wavevectors that were calculated. The lowest calculated mode is 55i cm⁻¹ at q = (0, 0, 1/2). It has 38% of its kinetic energy on P, 36% on Se and 26% on Ag, and moves the atoms mostly along b. P moves furthest. So the crystal, as calculated, would distort at 0 K, unless zero-point motion prevents it. Heat can make such a structure stable, which harmonic phonons can't show.", "The sums over the modes don't count as values, since they need every mode to be real. With every imaginary mode, which is 1.1% of all, taken as a real one of the same size, the sums over the zone give a mean frequency of 166 cm⁻¹, a zero-point energy of 30.8 meV per atom, and at 298 K an entropy of 39.6 and a heat capacity of 23.1 J/(K·mol of atoms). The lowest gap in the spectrum runs from 248 to 304 cm⁻¹.", "It's calculated as a metal, without LO–TO splitting, so if the real crystal has a gap, the top of each band of modes may be too low."]}, "run_times": {"this_property": ["Our DFT code, r²SCAN single point (12 atoms, 240 k-points): 40 s on 4 vCPUs (AMD EPYC).", "Our DFT code, r²SCAN single point, 50 runs: from 23 s (12 atoms, 240 k-points) to 87 s (24 atoms, 120 k-points) on 16 vCPUs (AMD EPYC), summing to 51 min.", "phonopy, phonon spectrum and thermal properties from given force constants (12 atoms): 1 s on 4 vCPUs (Intel Xeon).", "phonopy, phonon density of states from given force constants (12 atoms): 1 s on 4 vCPUs (Intel Xeon).", "phonopy, phonon dispersion from given force constants (12 atoms): 1 s on 4 vCPUs (Intel Xeon).", "Together these used 14 vCPU-hours."]}}